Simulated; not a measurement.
{"formula": "SrPdO2", "space_group": "Cmme", "property": "plasma frequency and Fermi velocity", "method": {"name": "r²SCAN", "program": "The DFT code and BoltzTraP2 26.3.1", "known_error": "In our tests on 28 metals, its plasma frequencies missed the measured ones by 13% in the median and were mostly too high, most of all in the magnets Fe and FeSn, at 1.7 and 2.6 times the measured."}, "notes": ["The sums over the Fermi surface are at 300 K, without spin–orbit coupling. The plasma frequency is Drude's, unscreened. All electrons are taken to have one mean free path λ, which isn't calculated. Correlations that make electrons heavier are left out."], "caution": "Some of these results are doubtful; see the notes after them.", "structure": {"cell": {"a": 8.045, "b": 8.151, "c": 3.453}, "sites": [["Sr", "4c", 0, 0, 0], ["Pd", "4f", 0.25, 0.25, 0.5], ["O", "4b", 0.25, 0, 0.5], ["O", "4g", 0, 0.25, 0.4468]], "relaxed_in": "r²SCAN", "starting_structure": "a calculated one from the Alexandria database"}, "values": {"plasma_frequency_eV": 1.79, "rms_fermi_velocity_1e5_m_per_s": 2.09, "resistivity_times_mean_free_path_1e-16_ohm_m2": 39.8, "lowest_plasma_frequency_eV": 0.67, "highest_plasma_frequency_eV": 2.22, "resistivity_times_mean_free_path_along_best_axis_1e-16_ohm_m2": 24.7, "resistivity_times_mean_free_path_along_worst_axis_1e-16_ohm_m2": 137}, "ground_state": {"method": "r²SCAN", "program": "dft", "energy_above_hull_meV_per_atom": 81, "magnetic_order": "none"}, "notes_on_the_results": {"notes": ["The plasma frequency is 2.22 eV along b, 2.05 along a and 0.67 along c, with a root mean square of 1.79. On their own k-mesh, these sums have 0.40 states per eV and atom at the Fermi level.", "The resistivity times λ is 24.7 × 10⁻¹⁶ Ω m² along b, 36.3 along a and 137 along c, with a harmonic mean of 39.8.", "A check of the slopes at some points suggests that the interpolation makes the plasma frequency about 5% too low."]}, "run_times": {"this_property": ["r²SCAN single point with band energies (8 atoms, 384 k-points, bands at 118 k-points): 11 s on 4 vCPUs (AMD EPYC).", "r²SCAN single point with band energies, 20 runs (8 atoms, 384 k-points): from 5 s (bands at 320 k-points) to 20 s (bands at 1,805 k-points) on 16 vCPUs (AMD EPYC), summing to 4.7 min.", "BoltzTraP2, band interpolation and Boltzmann transport, 4 runs (8 atoms, 5 bands): from 4 s (118 irreducible k-points) to 27 s (1,958 irreducible k-points) on 4 vCPUs (AMD EPYC), summing to 47 s.", "BoltzTraP2, band interpolation and Boltzmann transport, 2 runs (8 atoms, 5 bands): 80 s (5,187 irreducible k-points) and 14 min (14,443 irreducible k-points) on 32 vCPUs (Intel Xeon).", "Together these used 9.4 vCPU-hours."]}}